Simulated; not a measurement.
{"film": "amorphous In–Ga–Zn oxide (In:Ga:Zn = 3:2:1)", "defect": "one added H", "method": "Plane-wave PAW DFT in VASP 6.6.1, with the potentials In_d, Ga_d_GW, Zn, O and H, at 450 eV, in a periodic amorphous cell of about 72 metal atoms, made self-consistent at the one k-point (¼, ¼, ¼). Each run begins with a rough one in PBEsol, which in a charged cell gives a BRMIX warning, as it starts from neutral atoms. Every run is a single point at a structure that r²SCAN relaxed in our DFT code, in a cell that a learned potential had quenched. A defect's structure is a minimum from a search about one site. It needn't be the lowest there, nor its charge the stable one. The cell has one defect for about 100 O, and a uniform background cancels any charge. Its O are matched to the perfect film's by the least movement, which also names any vacant site, and a distance from the defect is from the nearest of that site and its H. r²SCAN and LAK are meta-GGAs, and HSE06 is a screened hybrid. A shift is a core electron's binding energy, as XPS sees it, less its element's mean in the perfect cell. An initial-state shift has no hole, and is that of the depth of r²SCAN's 1s level, for the metals too. A shift with the hole comes from the cost in total energy of taking an electron from one atom's O 1s, In 3d, Ga 2p or Zn 2p shell and out of the cell, while the valence electrons relax, without spin, and the atoms and the other core electrons are held. That cost less the 1s level's depth is set against its mean over eight O, or two atoms of that metal, drawn at random from the perfect cell, and the difference is added to the initial-state shift. A defect's cell is aligned with the perfect one on the levels of the half of the atoms that lie furthest from the defect. The atoms described are any hydroxyl's O, the nearest metal to any H on metal and, where electrons are trapped, the nearby metal or pair of metals whose spheres gain most s electrons in r²SCAN. Beside an H, those must also match the metals that hold the electrons in our DFT code. If that leaves no O or no metal, the most changed one is added, which is that within 4 Å whose 1s level the defect moves most, up or down. In, Ga and Zn count as bonded to O within 2.65, 2.35 and 2.5 Å, and to H within 2.45, 2.2 and 2.25, and H to O within 1.3.", "film's_making": "The film is modelled by 8 cubic, periodic and stoichiometric cells of 174 atoms, with no surface and no hydrogen of their own. A learned potential cooled each from a melt, at 10 K/ps from 1,900 to 700 K, at no pressure. r²SCAN relaxed the cells to zero pressure, though a cube keeps a shear stress of about 1 GPa, and aged them: it put a vacancy (neutral, and +2) or a proton at each O, or a hydride beside each metal atom, relaxed, undid that and relaxed again, and kept any form that was over 0.04 eV lower with no O–O or metal–metal bond. A wider search can still find lower ones. A sputtered or ALD film isn't made so, and its structure may differ.", "known_errors": "An initial-state shift can have the wrong sign beside a defect: in our first 450 or so defects, r²SCAN's hole added 0.4 to 1.0 eV at a hydroxyl, and took 0.3 to 1.0 eV from a metal with trapped electrons, 0.2 ± 0.1 from a hydride's metal and 0.1 ± 0.2 from an O beside a vacancy. Beside a charged defect that was alone, with no free carriers, the shifts would be roughly 0.2 eV higher for each positive charge and lower for each negative one, which can be 100% of them, and that isn't added. The few drawn atoms leave the zero of the shifts with a hole unsure by about 0.04 eV, or 8% of a shift of 0.5 eV. In five defects' cells, a cutoff of 600 eV or four k-points moved r²SCAN's shifts by at most 0.01 eV, or 2% of their mean size. Between gases, such shifts were within about 5% of those of PySCF with all electrons, though each metal had only two or three gases. No larger cell was tried, and no second code has repeated a film.", "lab_check": "Against hydroxyls' measured O 1s shifts in eight crystalline hydroxides and oxyhydroxides, r²SCAN's were 14% (0.16 eV) off on average, mostly too small, which passes our bar of 25%. LAK's and HSE06's were 12% off. In amorphous InGaZnO₄, ZnGa₂O₄ and ZnAl₂O₄, seven separations of O 1s from a metal's line, less the same in that metal's own oxide, were 92% (0.23 eV) off in r²SCAN, which misses that bar, though the sources themselves scatter by 0.1 to 0.3 eV. The shifts of metal–metal bonds in GaSe and InSe had the right sign and were 33% too small, but are too few for a test. No shift at a vacancy or a hydride was checked.", "series": "XPS shifts: added H atoms in amorphous In–Ga–Zn oxide (In:Ga:Zn = 3:2:1)", "cell": {"name": "cell 4, site 167", "atoms_with_no_defect": "In36 Ga24 Zn12 O102", "side_Å": 13.03, "film's_density_g/cm³": 6.15}, "charge": "−1", "hydrogen_is": "a hydroxyl", "atoms_within_4_Å_of_the_defect_or_described_below,_by_their_numbers_in_this_cell,_xyz_in_Å": "H 174: 0.00 0.00 0.00; O 121: 0.31 -0.10 -0.94; O 129: -0.18 -0.45 1.66; Zn 65: 1.85 -1.18 0.10; Zn 63: -1.49 -0.74 -1.66; Zn 60: -2.06 -0.33 1.32; O 167: -1.87 1.40 -1.41; O 154: 0.86 2.64 0.84; O 163: -1.80 1.81 1.46; O 156: -2.68 -1.22 -0.23; In 3: 0.14 1.55 2.52; O 133: 2.99 0.45 0.43; In 21: 0.00 1.92 -2.40; Ga 56: 2.35 2.08 -0.05; Ga 43: -1.79 2.75 -0.09; Ga 59: 1.18 -2.06 -2.36; O 138: 1.98 2.13 -1.85; O 169: 2.04 -2.25 1.73; In 29: 0.25 -2.25 2.76; O 90: -0.63 -2.16 -2.86; O 94: -0.59 3.77 -1.13; O 80: 2.02 -0.79 -3.36", "about_this_form": ["This form is a minimum in r²SCAN, but not in HSE06. Relaxing it in HSE06 in our DFT code led to another structure, with a move of 1.2 Å and a formation energy about 0.3 eV lower. All values here, HSE06's included, are at r²SCAN's structure.", "In r²SCAN this form's highest filled level lies over the conduction edge or within 0.3 eV of it, so in a larger cell the band may take its electrons.", "Its H is bonded as at charge +1, and metals nearby trap the two further electrons. Except in Ga-rich films with no In, such forms nearly always lie over their site's form at +1 in HSE06, even with the Fermi level at the conduction edge."], "atoms": [{"line": "O 1s of atom 121", "is": "a hydroxyl's O", "neighbours_(and_how_many_O_each_metal_has)": "Zn at 2.04 Å (5 O), Zn at 2.15 Å (3 O), In at 2.51 Å (6 O); H at 0.993 Å", "from_the_defect_Å": 0.99, "in_the_perfect_film": "Ga at 1.84 Å (4 O), Zn at 1.91 Å (4 O), Zn at 1.92 Å (5 O)", "moved_from_there_Å": 1.17, "initial-state_shift_in_r²SCAN_eV": 0.33, "of_which_the_change_from_the_perfect_film_eV": 0.76, "shift_with_the_hole_eV": {"r²SCAN": 0.53, "LAK": 0.6, "HSE06": 0.49}}, {"line": "Zn 2p of atom 65", "is": "a metal with a share of the trapped electrons", "neighbours": "O at 1.96, 2.01 and 2.15 Å; nearest metal Ga at 2.70 Å", "from_the_defect_Å": 2.2, "in_the_perfect_film": "O at 1.91, 1.97, 1.99 and 2.02 Å; nearest metal In at 2.95 Å", "moved_from_there_Å": 0.69, "s_electrons_gained_in_r²SCAN": 0.05, "initial-state_shift_in_r²SCAN_eV": 0.76, "of_which_the_change_from_the_perfect_film_eV": 0.95, "shift_with_the_hole_eV": {"r²SCAN": 0.07, "LAK": -0.01, "HSE06": 0.01}}, {"line": "Ga 2p of atom 59", "is": "a metal with a share of the trapped electrons", "neighbours": "O at 1.81, 1.88 and 1.89 Å; nearest metal Zn at 2.70 Å", "from_the_defect_Å": 3.35, "in_the_perfect_film": "O at 1.82, 1.84, 1.86 and 1.87 Å; nearest metal Zn at 2.87 Å", "moved_from_there_Å": 0.42, "s_electrons_gained_in_r²SCAN": 0.05, "initial-state_shift_in_r²SCAN_eV": 0.14, "of_which_the_change_from_the_perfect_film_eV": 0.67, "shift_with_the_hole_eV": {"r²SCAN": -0.46, "LAK": -0.53, "HSE06": -0.49}}], "other_atoms_within_4_Å": {"columns": "the atom (and its neighbours), its distance from the defect in Å, its initial-state shift in r²SCAN, and the change in that from the perfect film, in eV", "rows": ["O 129 (In2Zn, was In2Zn2) 1.73 -0.46 -0.15", "Zn 63 (5 O) 2.35 -0.04 -0.05", "Zn 60 (4 O) 2.47 -0.04 0.10", "O 167 (In2GaZn) 2.74 0.03 -0.06", "O 154 (In2Ga, was In2Ga2) 2.90 -0.22 -0.36", "O 163 (In2GaZn) 2.94 0.18 0.16", "O 156 (GaZn2) 2.96 -0.17 0.06", "In 3 (6 O) 2.96 -0.32 -0.10", "O 133 (Ga2Zn) 3.05 0.34 -0.12", "In 21 (6 O, was 5 O) 3.08 -0.13 -0.08", "Ga 56 (4 O) 3.14 -0.18 -0.16", "Ga 43 (4 O, was 5 O) 3.28 0.01 -0.03", "O 138 (In3Ga, was In2Ga) 3.45 0.03 -0.07", "O 169 (In2Zn) 3.50 -0.34 -0.09", "In 29 (5 O) 3.57 -0.24 -0.07", "O 90 (InGaZn2) 3.64 0.43 0.57", "O 94 (In3Ga) 3.98 0.19 -0.12", "O 80 (In2Ga) 3.99 -0.37 0.26"]}, "initial-state_shifts_in_r²SCAN_of_the_cell's_101_O_other_than_a_hydroxyl's": {"mean_change_from_the_perfect_film_of_the_11_within_4_Å_eV": 0.01, "greatest_eV": {"here": 0.78, "at_the_same_sites_in_the_perfect_film": 0.91}, "number_over_+0.8_eV": {"here": 0, "at_the_same_sites_in_the_perfect_film": 1}}, "rough_addition_to_the_shifts_beside_the_defect_if_it_were_alone,_with_no_background_or_free_carriers,_as_a_point_charge_in_the_film's_calculated_static_permittivity_eV": -0.19, "mean_seconds_for_one_hole_on_16_vCPUs,_with_the_last_two_starting_from_r²SCAN's_orbitals": {"the start in PBEsol": 251, "r²SCAN": 356, "LAK": 470, "HSE06": 2682}, "run_times": ["r²SCAN ground state, with core levels and field gradients, in VASP, 2 runs (174 to 175 atoms): 476 to 548 s each on 16 vCPUs (AMD EPYC).", "single points with a core hole in r²SCAN, then LAK, then HSE06, in VASP, 3 runs (175 atoms): 2,849 to 4,526 s each on 16 vCPUs (AMD EPYC, Intel Xeon).", "LAK ground state, with core levels and field gradients, in VASP (175 atoms): 924 s on 16 vCPUs (AMD EPYC).", "HSE06 ground state, with core levels and field gradients, in VASP (175 atoms): 4,465 s on 16 vCPUs (AMD EPYC)."]}